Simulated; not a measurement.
{"formula": "La5Al", "space_group": "Cmmm", "property": "plasma frequency and Fermi velocity", "method": {"name": "r²SCAN", "program": "The DFT code and BoltzTraP2 26.3.1", "known_error": "In our tests on 28 metals, its plasma frequencies missed the measured ones by 13% in the median and were mostly too high, most of all in the magnets Fe and FeSn, at 1.7 and 2.6 times the measured."}, "notes": ["BoltzTraP2 interpolated the bands from 1210 irreducible k-points. The sums over the Fermi surface are at 300 K, without spin–orbit coupling. The plasma frequency is Drude's, unscreened. All electrons are taken to have one mean free path λ, which isn't calculated. Correlations that make electrons heavier are left out."], "caution": "The crystal's structure or ground state is in some doubt; see the notes after the results.", "structure": {"cell": {"a": 4.982, "b": 15.964, "c": 4.97}, "sites": [["La", "2a", 0, 0, 0], ["La", "4i", 0, 0.3481, 0], ["La", "4j", 0, 0.1654, 0.5], ["Al", "2c", 0.5, 0, 0.5]], "relaxed_in": "r²SCAN", "starting_structure": "a calculated one from the Alexandria database"}, "values": {"plasma_frequency_eV": 3.39, "rms_fermi_velocity_1e5_m_per_s": 3.55, "resistivity_times_mean_free_path_1e-16_ohm_m2": 16.2, "lowest_plasma_frequency_eV": 3.24, "highest_plasma_frequency_eV": 3.61, "resistivity_times_mean_free_path_along_best_axis_1e-16_ohm_m2": 14.2, "resistivity_times_mean_free_path_along_worst_axis_1e-16_ohm_m2": 17.7}, "ground_state": {"method": "r²SCAN", "program": "dft", "energy_above_hull_meV_per_atom": 62, "magnetic_order": "none"}, "notes_on_the_results": {"notes": ["The plasma frequency is 3.61 eV along a, 3.32 along c and 3.24 along b, with a root mean square of 3.39. On their own k-mesh, these sums have 1.15 states per eV and atom at the Fermi level.", "The resistivity times λ is 14.2 × 10⁻¹⁶ Ω m² along a, 17.1 along c and 17.7 along b, with a harmonic mean of 16.2.", "The remaining notes are on the crystal's structure and ground state.", "Another structure of this formula, one from Alexandria in space group Cm, lies 10 meV per atom below the crystal."]}, "run_times": {"this_property": ["r²SCAN single point with band energies (6 atoms, 216 k-points, bands at 84 k-points): 16 s on 4 vCPUs (AMD EPYC).", "r²SCAN single point with band energies, 6 runs (6 atoms, 216 k-points): from 7 s (bands at 190 k-points) to 25 s (bands at 1,210 k-points) on 16 vCPUs, summing to 73 s.", "BoltzTraP2, band interpolation and Boltzmann transport, 4 runs (6 atoms, 7 bands): from 3 s (190 irreducible k-points) to 10 s (1,210 irreducible k-points) on 4 vCPUs (AMD EPYC), summing to 20 s.", "Together these used 22 vCPU-minutes."]}}